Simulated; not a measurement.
{"series": "Responses to fields and strains: GaN with n Sr on cation sites and n Sn on cation sites, in a cell of 48 formula units, stress-free", "what_changes": "the number n", "about": "These values are gathered from the members' own records, and the series may have further members that aren't given here. A pair of members is compared in the methods that have both. The methods disagree on it if two put it in opposite orders, each by more than any stated margin, and it's otherwise too close to tell if one is within that margin. Signs are counted likewise. A percentage is null where the mean size is within the margin. Agreement between methods doesn't show that they're right.", "quantities": [{"quantity": "the wurtzite phase's static permittivity along c", "methods_and_checks": ["DFT, for one domain at 0 K, from structures that the learned potential PET-MAD proposed. Each functional has its own relaxations. Against measurements, the static permittivity of stress-free cells in r²SCAN+rVV10 had errors of +0 to +1% (2 values) in GaN."], "members": [{"member": "n = 0 (Ga48N48)", "r²SCAN+rVV10": 10.54, "r²SCAN": 10.63, "PBEsol": 11.19, "LDA": 10.7, "HSE06": 10.28}, {"member": "n = 2 (Ga44Sr2Sn2N48)", "r²SCAN+rVV10": 11.26, "r²SCAN": 11.35, "PBEsol": 11.99, "LDA": 11.48, "HSE06": 10.9}, {"member": "n = 4 (Ga40Sr4Sn4N48)", "r²SCAN+rVV10": 11.94, "r²SCAN": 12.06, "PBEsol": 12.81, "LDA": 12.26, "HSE06": 11.56}, {"member": "n = 6 (Ga36Sr6Sn6N48)", "note": "Its own record lists a doubt. In r²SCAN+rVV10, r²SCAN and LDA the wurtzite phase's gap is under 0.6 eV, where a functional's error in the gap can weigh heavily on the responses.", "r²SCAN+rVV10": 12.42, "r²SCAN": 12.56, "LDA": 12.94, "HSE06": 11.95}, {"member": "n = 8 (Ga32Sr8Sn8N48)", "note": "Its own record lists a doubt. In r²SCAN+rVV10 and LDA the wurtzite phase's gap is under 0.6 eV, where a functional's error in the gap can weigh heavily on the responses. The wurtzite phase's ions don't respond linearly to strains of ±0.5% in r²SCAN+rVV10, so its linear values may hold only for much smaller ones.", "r²SCAN+rVV10": 15.11, "LDA": 14.58}, {"member": "n = 12 (Ga24Sr12Sn12N48)", "note": "No value in r²SCAN+rVV10. Its gap is under 0.3 eV, so no response was calculated.", "HSE06": 13.92}], "agreement": {"margin": 0.05, "all methods": {"on_each_member's_sign": {"agree": 5, "disagree": 0}, "on_each_pair's_order": {"agree": 10, "disagree": 0}}, "LDA against r²SCAN+rVV10": {"on_each_member's_sign": {"agree": 5, "disagree": 0}, "on_each_pair's_order": {"agree": 10, "disagree": 0}, "mean_difference": 0.138, "mean_absolute_difference_as_percent_of_the_mean_size": 2.9, "mean_absolute_difference_in_changes_between_members_as_percent_of_their_mean_size": 21.9}, "HSE06 against r²SCAN+rVV10": {"on_each_member's_sign": {"agree": 4, "disagree": 0}, "on_each_pair's_order": {"agree": 6, "disagree": 0}, "mean_difference": -0.367, "mean_absolute_difference_as_percent_of_the_mean_size": 3.2, "mean_absolute_difference_in_changes_between_members_as_percent_of_their_mean_size": 10.3}, "r²SCAN against r²SCAN+rVV10": {"on_each_member's_sign": {"agree": 4, "disagree": 0}, "on_each_pair's_order": {"agree": 6, "disagree": 0}, "mean_difference": 0.11, "mean_absolute_difference_as_percent_of_the_mean_size": 1.0, "mean_absolute_difference_in_changes_between_members_as_percent_of_their_mean_size": 2.8}, "PBEsol against r²SCAN+rVV10": {"on_each_member's_sign": {"agree": 3, "disagree": 0}, "on_each_pair's_order": {"agree": 3, "disagree": 0}, "mean_difference": 0.75, "mean_absolute_difference_as_percent_of_the_mean_size": 6.7, "mean_absolute_difference_in_changes_between_members_as_percent_of_their_mean_size": 15.7}}}, {"quantity": "the wurtzite phase's e33, in C/m²", "methods_and_checks": ["DFT, for one domain at 0 K, from structures that the learned potential PET-MAD proposed. Each functional has its own relaxations. This quantity wasn't checked against measurements in GaN."], "members": [{"member": "n = 0 (Ga48N48)", "r²SCAN+rVV10": 0.79, "r²SCAN": 0.73, "PBEsol": 0.75, "LDA": 0.81, "HSE06": 0.77}, {"member": "n = 2 (Ga44Sr2Sn2N48)", "r²SCAN+rVV10": 0.84, "r²SCAN": 0.78, "PBEsol": 0.8, "LDA": 0.86, "HSE06": 0.82}, {"member": "n = 4 (Ga40Sr4Sn4N48)", "r²SCAN+rVV10": 0.79, "r²SCAN": 0.72, "PBEsol": 0.76, "LDA": 0.83, "HSE06": 0.76}, {"member": "n = 6 (Ga36Sr6Sn6N48)", "note": "Its own record lists a doubt. In r²SCAN+rVV10, r²SCAN and LDA the wurtzite phase's gap is under 0.6 eV, where a functional's error in the gap can weigh heavily on the responses.", "r²SCAN+rVV10": 0.78, "r²SCAN": 0.71, "LDA": 0.83, "HSE06": 0.77}, {"member": "n = 8 (Ga32Sr8Sn8N48)", "note": "Its own record lists a doubt. In r²SCAN+rVV10 and LDA the wurtzite phase's gap is under 0.6 eV, where a functional's error in the gap can weigh heavily on the responses. The wurtzite phase's ions don't respond linearly to strains of ±0.5% in r²SCAN+rVV10, so its linear values may hold only for much smaller ones.", "r²SCAN+rVV10": 0.32, "LDA": 0.67}, {"member": "n = 12 (Ga24Sr12Sn12N48)", "note": "No value in r²SCAN+rVV10. Its gap is under 0.3 eV, so no response was calculated.", "HSE06": 1.04}], "agreement": {"margin": 0.015, "all methods": {"on_each_member's_sign": {"agree": 5, "disagree": 0}, "on_each_pair's_order": {"agree": 7, "disagree": 1, "too_close_to_tell": 2}}, "LDA against r²SCAN+rVV10": {"on_each_member's_sign": {"agree": 5, "disagree": 0}, "on_each_pair's_order": {"agree": 7, "disagree": 0, "too_close_to_tell": 3}, "mean_difference": 0.096, "mean_absolute_difference_as_percent_of_the_mean_size": 13.6, "mean_absolute_difference_in_changes_between_members_as_percent_of_their_mean_size": 65.7}, "HSE06 against r²SCAN+rVV10": {"on_each_member's_sign": {"agree": 4, "disagree": 0}, "on_each_pair's_order": {"agree": 3, "disagree": 0, "too_close_to_tell": 3}, "mean_difference": -0.02, "mean_absolute_difference_as_percent_of_the_mean_size": 2.5, "mean_absolute_difference_in_changes_between_members_as_percent_of_their_mean_size": 33.3}, "r²SCAN against r²SCAN+rVV10": {"on_each_member's_sign": {"agree": 4, "disagree": 0}, "on_each_pair's_order": {"agree": 3, "disagree": 0, "too_close_to_tell": 3}, "mean_difference": -0.065, "mean_absolute_difference_as_percent_of_the_mean_size": 8.1, "mean_absolute_difference_in_changes_between_members_as_percent_of_their_mean_size": 22.2}, "PBEsol against r²SCAN+rVV10": {"on_each_member's_sign": {"agree": 3, "disagree": 0}, "on_each_pair's_order": {"agree": 2, "disagree": 0, "too_close_to_tell": 1}, "mean_difference": -0.0367, "mean_absolute_difference_as_percent_of_the_mean_size": 4.5, "mean_absolute_difference_in_changes_between_members_as_percent_of_their_mean_size": 20.0}}}, {"quantity": "the wurtzite phase's d33 with its plane clamped, in pm/V", "methods_and_checks": ["DFT, for one domain at 0 K, from structures that the learned potential PET-MAD proposed. Each functional has its own relaxations. This quantity wasn't checked against measurements in GaN."], "members": [{"member": "n = 0 (Ga48N48)", "r²SCAN+rVV10": 1.96, "r²SCAN": 1.82, "PBEsol": 1.96, "LDA": 1.98, "HSE06": 1.92}, {"member": "n = 2 (Ga44Sr2Sn2N48)", "r²SCAN+rVV10": 2.38, "r²SCAN": 2.22, "PBEsol": 2.39, "LDA": 2.41, "HSE06": 2.3}, {"member": "n = 4 (Ga40Sr4Sn4N48)", "r²SCAN+rVV10": 2.5, "r²SCAN": 2.32, "PBEsol": 2.55, "LDA": 2.6, "HSE06": 2.41}, {"member": "n = 6 (Ga36Sr6Sn6N48)", "note": "Its own record lists a doubt. In r²SCAN+rVV10, r²SCAN and LDA the wurtzite phase's gap is under 0.6 eV, where a functional's error in the gap can weigh heavily on the responses.", "r²SCAN+rVV10": 2.79, "r²SCAN": 2.61, "LDA": 2.94, "HSE06": 2.77}, {"member": "n = 8 (Ga32Sr8Sn8N48)", "note": "Its own record lists a doubt. In r²SCAN+rVV10 and LDA the wurtzite phase's gap is under 0.6 eV, where a functional's error in the gap can weigh heavily on the responses. The wurtzite phase's ions don't respond linearly to strains of ±0.5% in r²SCAN+rVV10, so its linear values may hold only for much smaller ones.", "r²SCAN+rVV10": 1.35, "LDA": 2.73}, {"member": "n = 12 (Ga24Sr12Sn12N48)", "note": "No value in r²SCAN+rVV10. Its gap is under 0.3 eV, so no response was calculated.", "HSE06": 5.21}], "agreement": {"margin": 0.05, "all methods": {"on_each_member's_sign": {"agree": 5, "disagree": 0}, "on_each_pair's_order": {"agree": 7, "disagree": 3}}, "LDA against r²SCAN+rVV10": {"on_each_member's_sign": {"agree": 5, "disagree": 0}, "on_each_pair's_order": {"agree": 7, "disagree": 3}, "mean_difference": 0.336, "mean_absolute_difference_as_percent_of_the_mean_size": 15.3, "mean_absolute_difference_in_changes_between_members_as_percent_of_their_mean_size": 83.0}, "HSE06 against r²SCAN+rVV10": {"on_each_member's_sign": {"agree": 4, "disagree": 0}, "on_each_pair's_order": {"agree": 6, "disagree": 0}, "mean_difference": -0.0575, "mean_absolute_difference_as_percent_of_the_mean_size": 2.4, "mean_absolute_difference_in_changes_between_members_as_percent_of_their_mean_size": 9.6}, "r²SCAN against r²SCAN+rVV10": {"on_each_member's_sign": {"agree": 4, "disagree": 0}, "on_each_pair's_order": {"agree": 6, "disagree": 0}, "mean_difference": -0.165, "mean_absolute_difference_as_percent_of_the_mean_size": 6.9, "mean_absolute_difference_in_changes_between_members_as_percent_of_their_mean_size": 5.4}, "PBEsol against r²SCAN+rVV10": {"on_each_member's_sign": {"agree": 3, "disagree": 0}, "on_each_pair's_order": {"agree": 3, "disagree": 0}, "mean_difference": 0.02, "mean_absolute_difference_as_percent_of_the_mean_size": 0.9, "mean_absolute_difference_in_changes_between_members_as_percent_of_their_mean_size": 9.3}}}, {"quantity": "the wurtzite phase's thickness coupling kt², in %", "methods_and_checks": ["DFT, for one domain at 0 K, from structures that the learned potential PET-MAD proposed. Each functional has its own relaxations. This quantity wasn't checked against measurements in GaN."], "members": [{"member": "n = 0 (Ga48N48)", "r²SCAN+rVV10": 1.6, "r²SCAN": 1.4, "PBEsol": 1.5, "LDA": 1.7, "HSE06": 1.6}, {"member": "n = 2 (Ga44Sr2Sn2N48)", "r²SCAN+rVV10": 2.0, "r²SCAN": 1.7, "PBEsol": 1.8, "LDA": 2.0, "HSE06": 1.9}, {"member": "n = 4 (Ga40Sr4Sn4N48)", "r²SCAN+rVV10": 1.8, "r²SCAN": 1.5, "PBEsol": 1.7, "LDA": 1.9, "HSE06": 1.7}, {"member": "n = 6 (Ga36Sr6Sn6N48)", "note": "Its own record lists a doubt. In r²SCAN+rVV10, r²SCAN and LDA the wurtzite phase's gap is under 0.6 eV, where a functional's error in the gap can weigh heavily on the responses.", "r²SCAN+rVV10": 1.9, "r²SCAN": 1.6, "LDA": 2.1, "HSE06": 2.0}, {"member": "n = 8 (Ga32Sr8Sn8N48)", "note": "Its own record lists a doubt. In r²SCAN+rVV10 and LDA the wurtzite phase's gap is under 0.6 eV, where a functional's error in the gap can weigh heavily on the responses. The wurtzite phase's ions don't respond linearly to strains of ±0.5% in r²SCAN+rVV10, so its linear values may hold only for much smaller ones.", "r²SCAN+rVV10": 0.3, "LDA": 1.4}, {"member": "n = 12 (Ga24Sr12Sn12N48)", "note": "No value in r²SCAN+rVV10. Its gap is under 0.3 eV, so no response was calculated.", "HSE06": 4.2}], "agreement": {"margin": 0.15, "all methods": {"on_each_member's_sign": {"agree": 5, "disagree": 0}, "on_each_pair's_order": {"agree": 6, "disagree": 0, "too_close_to_tell": 4}}, "LDA against r²SCAN+rVV10": {"on_each_member's_sign": {"agree": 5, "disagree": 0}, "on_each_pair's_order": {"agree": 7, "disagree": 0, "too_close_to_tell": 3}, "mean_difference": 0.3, "mean_absolute_difference_as_percent_of_the_mean_size": 19.7, "mean_absolute_difference_in_changes_between_members_as_percent_of_their_mean_size": 62.2}, "HSE06 against r²SCAN+rVV10": {"on_each_member's_sign": {"agree": 4, "disagree": 0}, "on_each_pair's_order": {"agree": 3, "disagree": 0, "too_close_to_tell": 3}, "mean_difference": -0.025, "mean_absolute_difference_as_percent_of_the_mean_size": 4.1, "mean_absolute_difference_in_changes_between_members_as_percent_of_their_mean_size": 53.8}, "r²SCAN against r²SCAN+rVV10": {"on_each_member's_sign": {"agree": 4, "disagree": 0}, "on_each_pair's_order": {"agree": 3, "disagree": 0, "too_close_to_tell": 3}, "mean_difference": -0.275, "mean_absolute_difference_as_percent_of_the_mean_size": 15.1, "mean_absolute_difference_in_changes_between_members_as_percent_of_their_mean_size": 23.1}, "PBEsol against r²SCAN+rVV10": {"on_each_member's_sign": {"agree": 3, "disagree": 0}, "on_each_pair's_order": {"agree": 2, "disagree": 0, "too_close_to_tell": 1}, "mean_difference": -0.133, "mean_absolute_difference_as_percent_of_the_mean_size": 7.4, "mean_absolute_difference_in_changes_between_members_as_percent_of_their_mean_size": 25.0}}}, {"quantity": "the wurtzite phase's C33, in GPa", "methods_and_checks": ["DFT, for one domain at 0 K, from structures that the learned potential PET-MAD proposed. Each functional has its own relaxations. Against measurements, the stiffness of stress-free cells in r²SCAN+rVV10 had errors of −2 to +5% (5 values) in GaN."], "members": [{"member": "n = 0 (Ga48N48)", "r²SCAN+rVV10": 404.0, "r²SCAN": 399.0, "PBEsol": 382.0, "LDA": 409.0, "HSE06": 401.0}, {"member": "n = 2 (Ga44Sr2Sn2N48)", "r²SCAN+rVV10": 354.0, "r²SCAN": 350.0, "PBEsol": 335.0, "LDA": 358.0, "HSE06": 354.0}, {"member": "n = 4 (Ga40Sr4Sn4N48)", "r²SCAN+rVV10": 315.0, "r²SCAN": 310.0, "PBEsol": 297.0, "LDA": 318.0, "HSE06": 315.0}, {"member": "n = 6 (Ga36Sr6Sn6N48)", "note": "Its own record lists a doubt. In r²SCAN+rVV10, r²SCAN and LDA the wurtzite phase's gap is under 0.6 eV, where a functional's error in the gap can weigh heavily on the responses.", "r²SCAN+rVV10": 278.0, "r²SCAN": 274.0, "LDA": 282.0, "HSE06": 278.0}, {"member": "n = 8 (Ga32Sr8Sn8N48)", "note": "Its own record lists a doubt. In r²SCAN+rVV10 and LDA the wurtzite phase's gap is under 0.6 eV, where a functional's error in the gap can weigh heavily on the responses. The wurtzite phase's ions don't respond linearly to strains of ±0.5% in r²SCAN+rVV10, so its linear values may hold only for much smaller ones.", "r²SCAN+rVV10": 234.0, "LDA": 245.0}, {"member": "n = 12 (Ga24Sr12Sn12N48)", "note": "No value in r²SCAN+rVV10. Its gap is under 0.3 eV, so no response was calculated.", "HSE06": 199.0}], "agreement": {"margin": 1.5, "all methods": {"on_each_member's_sign": {"agree": 5, "disagree": 0}, "on_each_pair's_order": {"agree": 10, "disagree": 0}}, "LDA against r²SCAN+rVV10": {"on_each_member's_sign": {"agree": 5, "disagree": 0}, "on_each_pair's_order": {"agree": 10, "disagree": 0}, "mean_difference": 5.4, "mean_absolute_difference_as_percent_of_the_mean_size": 1.7, "mean_absolute_difference_in_changes_between_members_as_percent_of_their_mean_size": 4.1}, "HSE06 against r²SCAN+rVV10": {"on_each_member's_sign": {"agree": 4, "disagree": 0}, "on_each_pair's_order": {"agree": 6, "disagree": 0}, "mean_difference": -0.75, "mean_absolute_difference_as_percent_of_the_mean_size": 0.2, "mean_absolute_difference_in_changes_between_members_as_percent_of_their_mean_size": 2.2}, "r²SCAN against r²SCAN+rVV10": {"on_each_member's_sign": {"agree": 4, "disagree": 0}, "on_each_pair's_order": {"agree": 6, "disagree": 0}, "mean_difference": -4.5, "mean_absolute_difference_as_percent_of_the_mean_size": 1.3, "mean_absolute_difference_in_changes_between_members_as_percent_of_their_mean_size": 1.0}, "PBEsol against r²SCAN+rVV10": {"on_each_member's_sign": {"agree": 3, "disagree": 0}, "on_each_pair's_order": {"agree": 3, "disagree": 0}, "mean_difference": -19.7, "mean_absolute_difference_as_percent_of_the_mean_size": 5.5, "mean_absolute_difference_in_changes_between_members_as_percent_of_their_mean_size": 4.5}}}]}